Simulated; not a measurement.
{"formula": "NiNb2O6", "space_group": "P4_2/mnm", "property": "band gap", "method": {"name": "HSE06, without phonons or spin–orbit coupling", "program": "dft", "known_error": "In our tests on 44 magnetic insulators of 3d metals, HSE06 missed the measured gap, mostly an edge of absorption, by 0.7 eV on average, and was usually too wide."}, "notes": ["Whether the gap is direct is judged in the zone of the magnetic cell, which is twice as large as the crystal's primitive cell and folds its bands.", "Excitations within a partly filled d shell can absorb light far below this gap.", "The remaining notes are on the crystal's structure and ground state.", "r²SCAN+U can choose the wrong magnetic order, or give one to a crystal that really has none."], "values": {"band_gap_eV": 3.59, "gap_type": "indirect", "least_direct_gap_eV": 3.64, "sizes_of_the_largest_moments_within_atomic_spheres_μB": {"Ni": 1.72}}, "measured": ["Measured on NiNb2O6 (columbite-type orthorhombic, Pbcn): band gap 2.2 eV."], "structure": {"cell": {"a": 4.733, "c": 9.098}, "sites": [["Ni", "2a", 0, 0, 0], ["Nb", "4e", 0, 0, 0.3315], ["O", "4f", 0.3097, 0.3097, 0], ["O", "8j", 0.2976, 0.2976, 0.3262]], "relaxed_in": "r²SCAN+U (U = 2.4 eV on Ni)", "starting_structure": "a calculated one from the Materials Project"}, "ground_state": {"method": "r²SCAN+U", "program": "dft", "energy_above_hull_meV_per_atom": 30, "band_gap_eV": 2.63, "magnetic_order": "antiferromagnetic"}, "notes_on_the_results": {"notes": ["The remaining notes are on the crystal's structure and ground state.", "The crystal lies 30 meV per atom above another structure of this formula, a measured one (COD 2002316) in space group Pbcn."]}, "run_times": {"this_property": ["HSE06 single point with band energies (36 atoms, 45 k-points, bands at 4 k-points, spin-polarised): 98 s on 32 vCPUs (AMD EPYC)."]}}